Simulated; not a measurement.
{"formula": "Th3N4", "space_group": "R-3m", "property": "orbital make-up of the electronic states", "method": {"name": "r²SCAN, with Löwdin's projections of the states", "program": "our DFT code", "known_error": "In our tests on 61 crystals, our DFT code and VASP agreed within 0.05 eV on a centre and 1 point on a share nine times in ten, but another choice of orbitals often changes a share by 10 to 60% of itself, and typically moves a centre by 0.1 eV, or by 0.3 for an early metal's d and 0.7 for a metal's p."}, "notes": ["Our DFT code projects the states on free atoms' orbitals, made orthogonal by Löwdin's method, and our own script averages over energy, so counts and shares are approximate.", "A shell's centre is the mean energy of the middle 80% of its filled states, over all its element's atoms, and its marks are the means around their 10% and 90% points. Its count includes its share of the bonds, so a formally empty shell has one too.", "What a shell has below the lowest energy that is counted, as in the 2s bands of N, O and F, is left out, so its count can be short.", "Energies are from the valence-band top, and states are counted down to −12 eV. A shell may have gaps between its marks, so its centre is a mean and needn't be a level. Weight in a distant band can pull a mark far out, and the centre too.", "The shares of the highest filled and the lowest empty state are means over any states that are degenerate with them. Those within 0.3 eV can differ, since a flatter band nearby can outweigh that state.", "In reality the 5f states of Th are much changed by spin–orbit coupling and by correlation, which are left out, so their figures are only a rough guide.", "The rest of the states lies in shells that aren't named, such as most elements' outer s, or in no orbital, as between the atoms. Most metals' empty p shells aren't projected on, so their neighbours' counts and shares take in part of that weight.", "The d shell of Th is wide enough to take in part of the neighbours' states, so its weight in the filled states can be too high.", "The f shell of Th is empty in the free atom, so its count is mixed in from other states, and its weight in the filled states depends much on the projection.", "r²SCAN puts the empty f levels of Th too low, so their share of the lowest empty states can be too high.", "These states are calculated without spin–orbit coupling, which would split Th 5f and Th 6d.", "The remaining notes are on the crystal's structure and ground state.", "The gap in r²SCAN is typically 20 to 30% too narrow, by our tests."], "structure": {"cell": {"a": 3.874, "c": 27.468}, "sites": [["Th", "3a", 0, 0, 0], ["Th", "6c", 0, 0, 0.2219], ["N", "6c", 0, 0, 0.1325], ["N", "6c", 0, 0, 0.377]], "relaxed_in": "r²SCAN", "starting_structure": "a measured one from the Crystallography Open Database"}, "values": {"filled_shells": {"Th 6d": {"electrons_per_atom": 1.8, "centre_eV": -2.68, "lower_mark_eV": -7.2, "upper_mark_eV": -1.3}, "Th 5f": {"electrons_per_atom": 0.6, "centre_eV": -1.69, "lower_mark_eV": -4.8, "upper_mark_eV": -0.7}, "N 2p": {"electrons_per_atom": 3.9, "centre_eV": -1.99, "lower_mark_eV": -3.4, "upper_mark_eV": -0.8}}, "shares_within_0.3_eV_of_the_valence_band_top_percent": {"N 2p": 74, "Th 5f": 13, "Th 6d": 4, "the rest": 9}, "shares_within_0.3_eV_of_the_conduction_band_bottom_percent": {"Th 6d": 51, "Th 5f": 32, "N 2p": 12, "the rest": 5}, "shares_of_the_highest_filled_state_percent": {"N 2p": 75, "Th 5f": 12, "Th 6d": 4, "the rest": 9}, "shares_of_the_lowest_empty_state_percent": {"Th 6d": 52, "Th 5f": 28, "N 2p": 13, "the rest": 6}}, "ground_state": {"method": "r²SCAN", "program": "our DFT code", "energy_above_hull_meV_per_atom": 0, "magnetic_order": "none"}, "run_times": {"this_property": ["Our DFT code, r²SCAN single point with density of states (7 atoms, 8×8×8 k-mesh, 17×17×17 k-mesh for the density of states): 15 s on 16 vCPUs (AMD EPYC)."]}}